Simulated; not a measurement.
{"formula": "La6ZnGe", "space_group": "I4/mmm", "property": "orbital make-up of the electronic states", "method": {"name": "r²SCAN, with Löwdin's projections of the states", "program": "our DFT code", "known_error": "In our tests on 61 crystals, our DFT code and VASP agreed within 0.05 eV on a centre and 1 point on a share nine times in ten, but another choice of orbitals often changes a share by 10 to 60% of itself, and typically moves a centre by 0.1 eV, or by 0.3 for an early metal's d and 0.7 for a metal's p."}, "notes": ["Our DFT code projects the states on free atoms' orbitals, made orthogonal by Löwdin's method, and our own script averages over energy, so counts and shares are approximate.", "A shell's centre is the mean energy of the middle 80% of its filled states, over all its element's atoms, and its marks are the means around their 10% and 90% points. Its count includes its share of the bonds, so a formally empty shell has one too.", "In our tests against measurement (in arXiv:1505.05245 and arXiv:2007.11150), r²SCAN put the d states of Zn and Cd 1.6 to 3.2 eV too high.", "Energies are from the Fermi level, and states are counted down to −12 eV, or −17 for La 5d, Zn 3d, Ge 4s and Ge 4p. A shell may have gaps between its marks, so its centre is a mean and needn't be a level. Weight in a distant band can pull a mark far out, and the centre too.", "Densities of states are of both spins, and are converged to about 5%, except beside narrow peaks and in dips. Those at the Fermi level are averaged over about 0.1 eV, so beside a steep edge they take in its tail.", "The rest of the states lies in shells that aren't named, such as most elements' outer s, or in no orbital, as between the atoms. Most metals' empty p shells aren't projected on, so their neighbours' counts and shares take in part of that weight.", "The d shell of La is wide enough to take in part of the neighbours' states, so its weight in the filled states and at the Fermi level can be too high.", "The f shell of La is empty in the free atom, so its count is mixed in from other states, and its weight in the filled states and at the Fermi level depends much on the projection."], "values": {"filled_shells": {"La 5d": {"electrons_per_atom": 2.4, "centre_eV": -1.21, "lower_mark_eV": -3.7, "upper_mark_eV": -0.3}, "La 4f": {"electrons_per_atom": 0.1, "centre_eV": -0.87, "lower_mark_eV": -2.6, "upper_mark_eV": -0.2}, "Zn 3d": {"electrons_per_atom": 9.9, "centre_eV": -7.34, "lower_mark_eV": -7.4, "upper_mark_eV": -7.3}, "Ge 4s": {"electrons_per_atom": 1.3, "centre_eV": -8.18, "lower_mark_eV": -8.3, "upper_mark_eV": -7.7}, "Ge 4p": {"electrons_per_atom": 2.8, "centre_eV": -2.15, "lower_mark_eV": -2.8, "upper_mark_eV": -0.9}}, "states_at_the_fermi_level_per_eV_per_atom": 0.78, "mean_states_per_eV_per_atom_in_ranges_from_the_fermi_level": {"−1.5 to 0 eV": 1.04, "−0.3 to 0 eV": 0.72, "0 to 0.3 eV": 1.07, "0 to 1.5 eV": 1.46}, "shares_at_the_fermi_level_percent": {"La 5d": 74, "La 4f": 9, "Ge 4p": 5, "the rest": 13}, "states_at_the_fermi_level_per_eV_per_atom_of_its_element": {"La 5d": 0.77, "La 4f": 0.092, "Zn 3d": 0.005, "Ge 4s": 0.022, "Ge 4p": 0.29}}, "structure": {"cell": {"a": 5.601, "c": 15.562}, "sites": [["La", "4e", 0, 0, 0.2759], ["La", "8g", 0, 0.5, 0.1046], ["Zn", "2a", 0, 0, 0], ["Ge", "2b", 0, 0, 0.5]], "relaxed_in": "r²SCAN", "starting_structure": "a calculated one from the Alexandria database"}, "ground_state": {"method": "r²SCAN", "program": "our DFT code", "energy_above_hull_meV_per_atom": 93, "magnetic_order": "none"}, "notes_on_the_results": {"notes": ["Within 1.5 eV of the Fermi level the density of states, per eV and atom and averaged over about 0.1 eV, is highest (2.14) at +1.40 eV. Within 1.5 eV of the Fermi level it is lowest (0.62) at −0.10 eV."]}, "run_times": {"this_property": ["Our DFT code, r²SCAN single point with density of states (8 atoms, 7×7×7 k-mesh, 13×13×13 k-mesh for the density of states): 17 s on 16 vCPUs (AMD EPYC)."]}}